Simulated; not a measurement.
{"formula": "Co2MnTi3(PO4)6", "space_group": "P1", "property": "Bader charges", "method": {"name": "r²SCAN+U (U = 2.3 eV on Co, 1.7 eV on Mn and 1.4 eV on Ti), with Bader's analysis of the density", "program": "our DFT code", "known_error": "In our tests on over 100 crystals, our DFT code's and VASP's mean charges of an element differed by 0.01 e in the median, and by about 0.3 e at most, in perchlorates, where our DFT code's match a calculation with all the electrons."}, "notes": ["Sites are numbered by element in the order of the structure's list, and are given only where an element's atoms differ by 0.05 e or more.", "A Bader charge is not an oxidation state: in a salt it's usually smaller, and in an alloy it also counts how the atoms share the space.", "Our own script averages the atoms' charges, and gives any maximum of the density on a bond between two like atoms of a non-metal or metalloid to those atoms.", "The remaining notes are on the crystal's structure and ground state.", "In our tests on oxides, the gap in r²SCAN with a U missed measured ones by 0.5 eV on average, and was about as often too wide as too narrow.", "r²SCAN+U can choose the wrong magnetic order, or give one to a crystal that really has none.", "With a U, an order of the d orbitals can distort a crystal far more than it really does."], "caution": "The crystal's structure or ground state is in some doubt; see the notes after the results.", "values": {"mean_charges_e": {"Co": 1.52, "Mn": 1.63, "Ti": 2.48, "P": 3.9, "O": -1.48}, "charges_of_unlike_sites_e": {"O1": -1.43, "O2": -1.54, "O3": -1.48, "O4": -1.42, "O5": -1.55, "O6": -1.49, "O7": -1.53, "O8": -1.42, "O9": -1.55, "O10": -1.48, "O11": -1.49, "O12": -1.42, "O13": -1.44, "O14": -1.48, "O15": -1.49, "O16": -1.44, "O17": -1.44, "O18": -1.49, "O19": -1.49, "O20": -1.44, "O21": -1.44, "O22": -1.53, "O23": -1.48, "O24": -1.55}, "mean_basin_volumes_Å3": {"Co": 10.7, "Mn": 9.5, "Ti": 6.8, "P": 2.8, "O": 15.2}}, "structure": {"cell": {"a": 8.459, "b": 8.462, "c": 8.462, "alpha": 61.05, "beta": 61.16, "gamma": 61.14}, "sites": [["Co", "1a", 0, 0, 0], ["Co", "1a", 0.5, 0.4993, 0.4979], ["Mn", "1a", 0.1427, 0.1432, 0.1393], ["Ti", "1a", 0.3508, 0.3528, 0.3496], ["Ti", "1a", 0.644, 0.645, 0.6418], ["Ti", "1a", 0.8548, 0.8555, 0.8533], ["P", "1a", 0.0444, 0.4588, 0.7396], ["P", "1a", 0.2443, 0.9481, 0.5457], ["P", "1a", 0.4566, 0.743, 0.0416], ["P", "1a", 0.5473, 0.2454, 0.9457], ["P", "1a", 0.7419, 0.0455, 0.4547], ["P", "1a", 0.9463, 0.5468, 0.2429], ["O", "1a", 0.0008, 0.62, 0.8071], ["O", "1a", 0.0402, 0.2684, 0.8939], ["O", "1a", 0.0844, 0.9426, 0.7424], ["O", "1a", 0.1151, 0.4923, 0.3073], ["O", "1a", 0.1833, 0.9711, 0.3962], ["O", "1a", 0.2422, 0.4437, 0.581], ["O", "1a", 0.2667, 0.8985, 0.0364], ["O", "1a", 0.3087, 0.1167, 0.4918], ["O", "1a", 0.3983, 0.1855, 0.966], ["O", "1a", 0.4056, 0.7518, 0.5766], ["O", "1a", 0.4395, 0.5851, 0.2396], ["O", "1a", 0.492, 0.3094, 0.1148], ["O", "1a", 0.5244, 0.6553, 0.8889], ["O", "1a", 0.5796, 0.4068, 0.7499], ["O", "1a", 0.5841, 0.2437, 0.4387], ["O", "1a", 0.6183, 0.8099, 0.9985], ["O", "1a", 0.6537, 0.8932, 0.5215], ["O", "1a", 0.7433, 0.0846, 0.9421], ["O", "1a", 0.7506, 0.5777, 0.4047], ["O", "1a", 0.809, 0.001, 0.6166], ["O", "1a", 0.8918, 0.5276, 0.6509], ["O", "1a", 0.8964, 0.0419, 0.2642], ["O", "1a", 0.9414, 0.7434, 0.0828], ["O", "1a", 0.9675, 0.398, 0.1825]], "relaxed_in": "r²SCAN+U (U = 2.3 eV on Co, 1.7 eV on Mn and 1.4 eV on Ti)", "starting_structure": "a calculated one from the Materials Project"}, "ground_state": {"method": "r²SCAN+U", "program": "our DFT code", "energy_above_hull_meV_per_atom": 29, "magnetic_order": "antiferromagnetic"}, "notes_on_the_results": {"notes": ["The remaining notes are on the crystal's structure and ground state.", "The crystal's structure is within 0.1 Å of space group R3.", "The crystal's relaxation began in space group R3 with 36 atoms in the primitive cell, and didn't keep that symmetry."]}, "run_times": {"this_property": ["Our DFT code, r²SCAN+U single point with Bader charges (72 atoms, 60 k-points, spin-polarised): 15 min on 16 vCPUs (AMD EPYC)."]}}